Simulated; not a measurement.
{"formula": "AuCl", "space_group": "I4_1/amd", "property": "orbital make-up of the electronic states", "method": {"name": "r²SCAN+rVV10, with Löwdin's projections of the states", "program": "our DFT code", "known_error": "In our tests on 61 crystals, our DFT code and VASP agreed within 0.05 eV on a centre and 1 point on a share nine times in ten, but another choice of orbitals often changes a share by 10 to 60% of itself, and typically moves a centre by 0.1 eV, or by 0.3 for an early metal's d and 0.7 for a metal's p."}, "notes": ["Our DFT code projects the states on free atoms' orbitals, made orthogonal by Löwdin's method, and our own script averages over energy, so counts and shares are approximate.", "A shell's centre is the mean energy of the middle 80% of its filled states, over all its element's atoms, and its marks are the means around their 10% and 90% points. Its count includes its share of the bonds, so a formally empty shell has one too.", "Energies are from the valence-band top, and states are counted down to −12 eV, or −17 for Cl 3p. A shell may have gaps between its marks, so its centre is a mean and needn't be a level. Weight in a distant band can pull a mark far out, and the centre too.", "The shares of the highest filled and the lowest empty state are means over any states that are degenerate with them. Those within 0.3 eV can differ, since a flatter band nearby can outweigh that state.", "These states are calculated without spin–orbit coupling, which would split Au 5d.", "The remaining notes are on the crystal's structure and ground state.", "In our tests on compounds of Rh, Ir, Pd, Pt or Au with oxygen or a halogen, the gap in r²SCAN+rVV10 was typically 30 to 50% narrower than HSE06's, which may itself be too wide.", "With spin–orbit coupling a gap in r²SCAN+rVV10 is usually too narrow, so it needn't be nearer the real one than the gap without."], "caution": "Some of these results are doubtful; see the notes after them.", "structure": {"origin_choice": 2, "cell": {"a": 6.723, "c": 8.588}, "sites": [["Au", "8c", 0, 0, 0], ["Cl", "8e", 0, 0.25, 0.1844]], "relaxed_in": "r²SCAN+rVV10", "starting_structure": "a calculated one from the Materials Project"}, "values": {"filled_shells": {"Au 5d": {"electrons_per_atom": 9.6, "centre_eV": -3.15, "lower_mark_eV": -5.4, "upper_mark_eV": -1.6}, "Cl 3p": {"electrons_per_atom": 5.4, "centre_eV": -4.31, "lower_mark_eV": -6.8, "upper_mark_eV": -1.5}}, "shares_within_0.3_eV_of_the_valence_band_top_percent": {"Au 5d": 58, "Cl 3p": 25, "the rest": 17}, "shares_within_0.3_eV_of_the_conduction_band_bottom_percent": {"Cl 3p": 9, "Au 5d": 7, "the rest": 84}, "shares_of_the_highest_filled_state_percent": {"Au 5d": 58, "Cl 3p": 26, "the rest": 16}, "shares_of_the_lowest_empty_state_percent": {"Cl 3p": 1, "the rest": 99}}, "ground_state": {"method": "r²SCAN+rVV10", "program": "our DFT code", "energy_above_hull_meV_per_atom": 9, "magnetic_order": "none"}, "notes_on_the_results": {"notes": ["The rest of the states lies in shells that aren't named, such as most elements' outer s, or in no orbital, as between the atoms. At the conduction-band bottom it is so large that the named shells are a poor description. Most metals' empty p shells aren't projected on, so their neighbours' counts and shares take in part of that weight."]}, "run_times": {"this_property": ["Our DFT code, r²SCAN+rVV10 single point with density of states (8 atoms, 6×6×6 k-mesh, 12×12×12 k-mesh for the density of states): 11 s on 16 vCPUs (AMD EPYC)."]}}